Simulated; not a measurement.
{"film": "amorphous HfAl₂O₅", "gas": "H₂O", "bond": "Hf–O", "reaction": "Hf–O + H₂O → Hf–OH + H–O", "method": "Plane-wave PAW DFT in VASP 6.6.1, at Γ, in fixed periodic cells with one molecule and no spin. The learned potential PET-MAD, with D3(BJ), proposed paths from each bond's roomiest sides, chose the bonds that DFT repeats, and chose the optimiser's steps. r²SCAN+rVV10 converged every minimum and saddle on its own forces at 400 eV, and relaxed down both sides of each saddle. Vibrations, and the energies that an outcome or a doubt quotes, are also at those settings. The other energies are single points at those structures, at 600 eV and with harder PAW datasets for most non-metals, in r²SCAN+rVV10, r²SCAN, rev-vdW-DF2 and PBE0-D3(BJ), of which the last three may prefer other structures. The top and the products were also tried as a triplet and with opposed spins, in r²SCAN+rVV10.", "cells": "The film is modelled by 6 periodic cells, with no surface, which were chosen from 8 for a low energy and a wide gap. First the learned potential PET-MAD-S 1.6 quenched them from the melt at a median of about 70 K/ps, with springs to keep hot anions from pairing. r²SCAN, in an earlier build of our DFT code, then aged each by keeping whichever of over 100 local disturbances lowered it, and r²SCAN+rVV10 relaxed it to zero stress. This record uses 3 of them, with their atoms relaxed again in VASP.", "atoms_in_a_cell": {"Al": 28, "Hf": 14, "O": 70}, "check_against_measurements": "These reactions missed our check against the literature, which is thin, and covers only H₂O and H₂ at Si–O, Ge–O, Si–Si and Si–N. With zero-point energies, r²SCAN+rVV10's lowest energies of reaction were 0.5 to 1.6 eV under four measured enthalpies, in silica, a sodium silicate and amorphous silicon, with one sign right. That mean error of 1.1 eV, or 530% of their size, misses both our first mark of 35% and the looser 0.3 eV that replaced it. Looking afterwards, we found each measured value between our lowest and typical ones, so these quickly made cells' most strained bonds are probably weaker than those that such measurements see. Only two of three measured orders were right, as H₂ came out harder to free from silicon than from its nitride. Two barriers met their mark of 25% on average, which says little: H₂'s release from silicon was 36% too high, and SiO₂'s typical barrier for H₂O matched a value that a model only extrapolates from the growth of cracks.", "known_errors": "In 14 such reactions of small molecules, all four functionals put the top too low against CCSD(T), by 0.16 to 0.23 eV on average (12 to 18%). So their agreement doesn't bound the error, and a rate may be 10³ to 10⁴ times too high at 25 °C, though tunnelling would raise the true one. Their energies of reaction were 0.03 to 0.05 eV off (4 to 8%). At 26 bonds in films, none of them a sulphide or selenide, our second DFT code agreed in r²SCAN+rVV10 to about 0.01 eV (1 to 2%). So did a 2×2×2 mesh, but for In₂O₃ and silicon's Si–Si, where it was 0.05 to 0.08 eV higher (3 to 13%). The search can miss the molecule's lowest pose near a bond, which leaves a barrier too low. The rest is by the learned potential. In a cell twice as wide, tops moved by 0.05 eV on average (3%) and products by 0.08 eV (13%), mostly down. The choice of random bonds leaves a typical value unsure by about 0.2 eV (11% of a top, and 27% of an energy of reaction), and a lowest value depends on these cells' few most strained bonds. The search is less sure in a film with a metal. In three of six such cases, twice the effort found a top or products 0.3 to 0.4 eV lower (about half the lowest values' mean size). It moved medians by up to 0.4 eV (45% of their mean size) for H₂O, and by up to 1.9 eV (160%) for HBr in Al₂O₃, so a large molecule's typical values in a dense film mean little.", "definitions": "The molecule H–Y splits across one of the film's bonds M–X, to give M–Y and X–H. Here M is Hf, X is O, and Y is the molecule's O. At a metal, Y usually ends among several cations, of which M is only one and needn't be the nearest, so a film's different bonds can give much the same products. Energies over the free gas include the strain of making room in a cell of fixed volume, which a surface would spare, and which can outweigh the bonds' own energies in a dense film or for a large molecule. The molecule reacts alone, inside the film. A second molecule, a surface, a charge or a radical can lower the barrier greatly. Other reactions, as where H goes to an atom that isn't bonded to M, weren't searched, and may be easier or end lower. These products too may lie lower once they have moved further apart. The top is the path's highest saddle, and the barrier counts from the lowest minimum found before it, which is usually the intact molecule near the bond or bound to M. Its way through the film to that minimum isn't included, and may be the slower step. The potential also proposed other forms of the molecule and of the products near the path's two ends, and the ways between those and the path weren't followed. The energy of reaction is that of the products' lowest form found. Where the film relaxed lower once the gas was taken away, energies count from that. Rates are for one bond, by harmonic transition-state theory, with no tunnelling or back reaction. Only the molecule, M, X and X's own H vibrate, none more softly than 60 cm⁻¹. A prefactor goes with the barrier as given, and so holds the zero-point term. The rate at 1 bar is the rate once there times the chance that a molecule is there, in equilibrium with an ideal gas, and free energies have each gas at 1 bar. The film needn't last at these temperatures.", "search": "The cells have 273 such bonds. The potential searched 24 at random, and 24 more whose tops or products were their cell's lowest in a quicker look at the rest. At the random ones it found a saddle at 5, other bonds reacting too or instead at 5, the molecule falling apart once it was put there at 4, products that didn't last at 4, the molecule splitting at another bond first at 4 and no path at 2. Those counts aren't DFT's.", "summary_eV": {"the lowest top over the free gas": {"note": "Of the 5 bonds studied, the molecule falls apart from a start with the bond already open at 2 and falls apart with no barrier once it's put there at 1. The lowest start from which it falls apart lies about 1.3 eV under the free gas, in r²SCAN+rVV10. By the potential, the molecule splits at another bond first at 4 of 24 random bonds, so it may have easier ways to react."}, "the barrier at the bond with the lowest top": {"note": "Of the 5 bonds studied, the molecule falls apart from a start with the bond already open at 2 and falls apart with no barrier once it's put there at 1. By the potential, the molecule splits at another bond first at 4 of 24 random bonds, so it may have easier ways to react."}, "the lowest energy of reaction": {"r²SCAN+rVV10": -1.5, "r²SCAN": -1.2, "rev-vdW-DF2": -1.27, "PBE0-D3(BJ)": -1.35}, "a typical top over the free gas": {"note": "Of the 3 typical bonds studied, the molecule falls apart from a start with the bond already open at 1 and falls apart with no barrier once it's put there at 1."}, "a typical barrier": {"note": "None is given at a metal, where it would mostly measure dragging a bound molecule from another cation to a crowded bond."}, "a typical energy of reaction": {"r²SCAN+rVV10": 0.01, "r²SCAN": 0.3, "rev-vdW-DF2": 0.2, "PBE0-D3(BJ)": 0.12, "note": "It's over 3 bonds. The potential found a path of this reaction's own at only 9 of 24 random bonds. M and X stay bonded at 2 of them."}}, "methods_agree_on": {"the sign of the lowest energy of reaction": true, "the sign of a typical energy of reaction": true, "the order of the bonds' tops": true, "the order of their energies of reaction": true}, "bonds": [{"cell": 1, "atoms_M_and_X": [33, 77], "chosen_for": "being typical", "outcome": "With the bond already open, the molecule falls apart. It was let go from a structure that the potential had relaxed with the molecule held together, which is no minimum, and which r²SCAN+rVV10 at 400 eV puts about 0.8 eV over the free gas. ", "over_the_free_gas_and_the_bare_film_eV": {"products": {"r²SCAN+rVV10": 0.16, "r²SCAN": 0.42, "rev-vdW-DF2": 0.37, "PBE0-D3(BJ)": 0.2}}, "r²SCAN+rVV10": {"zero-point_energies_to_add_eV": {"products": 0.14}, "bare_film": {"M's_neighbours_Å": "O 1.93, O 1.99, O 2.11, O 2.16, O 2.23", "X's_neighbours_Å": "Al 1.77, Hf 2.15, Hf 2.23", "angles_at_X_from_M_degrees": [100, 140], "distances_Å": {"M–X": 2.23}, "Bader_charges": {"M": 2.63, "X": -1.48}, "gap_at_Γ_eV": {"r²SCAN+rVV10": 4.63, "PBE0-D3(BJ)": 6.57}}, "products": {"distances_Å": {"M–X": 3.52, "M–Y": 2.04, "Y–H": 1.58, "X–H": 0.99}, "Bader_charges": {"M": 2.6, "X": -1.46, "Y": -1.33, "H": 0.66}, "Y's_neighbours_Å": "H 1.00, Hf 2.04, Hf 2.21", "other_bonds_changed": {"made": {"Al–O": 1, "Hf–O(Y)": 1, "Hf(M)–O": 1}, "parted": {"Hf(M)–O": 1}}, "gap_at_Γ_eV": {"r²SCAN+rVV10": 4.45, "PBE0-D3(BJ)": 6.38}}, "atoms_about_M_in_the_products_Å": "Hf(M) 0.00 0.00 0.00; O 1.45 0.01 1.33; O -1.62 0.06 1.19; O(Y) -0.91 -1.83 -0.01; O 0.72 -0.57 -1.90; O 0.64 2.01 -0.04; H(H) -0.30 -2.35 1.34; H -0.69 -2.63 -0.57; Hf -2.99 -1.41 0.57; O(X) -0.14 -2.68 2.27; O 2.01 -2.82 0.87; O -0.34 -4.09 -0.84; O -2.98 -3.07 -0.59; Hf 1.88 -2.69 3.00; Al -1.63 -3.02 3.19; O -3.06 -2.84 2.17; O -1.50 -2.07 4.59; O 2.03 -4.70 2.48; O -1.49 -4.75 3.33; O 0.62 -3.74 4.67", "rates": {"25 °C": {"free_energy_of_reaction_eV": 0.75}, "400 °C": {"free_energy_of_reaction_eV": 1.43}, "900 °C": {"free_energy_of_reaction_eV": 2.3}}}}, {"cell": 1, "atoms_M_and_X": [39, 75], "chosen_for": "being typical", "outcome": "The path has one saddle. The barrier counts from another minimum of the molecule's, which lies 0.05 eV under the path's start. The products' lowest form is 0.44 eV under the path's own end. M and X stay bonded in the products.", "over_the_free_gas_and_the_bare_film_eV": {"before the top": {"r²SCAN+rVV10": 0.04, "r²SCAN": 0.33, "rev-vdW-DF2": 0.23, "PBE0-D3(BJ)": 0.16}, "top": {"r²SCAN+rVV10": 1.13, "r²SCAN": 1.41, "rev-vdW-DF2": 1.38, "PBE0-D3(BJ)": 1.17}, "products": {"r²SCAN+rVV10": 0.01, "r²SCAN": 0.31, "rev-vdW-DF2": 0.15, "PBE0-D3(BJ)": 0.16}}, "barrier_eV": {"r²SCAN+rVV10": 1.09, "r²SCAN": 1.08, "rev-vdW-DF2": 1.16, "PBE0-D3(BJ)": 1.01}, "r²SCAN+rVV10": {"zero-point_energies_to_add_eV": {"before the top": 0.13, "top": 0.11, "products": 0.14}, "top's_imaginary_wavenumber_with_the_rest_of_the_film_held_per_cm": 179, "bare_film": {"M's_neighbours_Å": "O 1.93, O 2.00, O 2.11, O 2.12, O 2.28, O 2.43, O 2.58", "X's_neighbours_Å": "Al 1.77, Hf 2.00, Hf 2.23", "angles_at_X_from_M_degrees": [103, 121], "distances_Å": {"M–X": 2.0}, "Bader_charges": {"M": 2.61, "X": -1.42}, "gap_at_Γ_eV": {"r²SCAN+rVV10": 4.63, "PBE0-D3(BJ)": 6.57}}, "before the top": {"distances_Å": {"M–X": 2.02, "M–Y": 2.2, "Y–H": 1.0, "X–H": 3.43}, "Bader_charges": {"M": 2.63, "X": -1.42, "Y": -1.34, "H": 0.64}, "Y's_neighbours_Å": "H 1.00, H 1.00, Hf 2.20", "gap_at_Γ_eV": {"r²SCAN+rVV10": 4.46, "PBE0-D3(BJ)": 6.41}}, "top": {"distances_Å": {"M–X": 2.03, "M–Y": 2.3, "Y–H": 0.98, "X–H": 2.04}, "Bader_charges": {"M": 2.62, "X": -1.43, "Y": -1.32, "H": 0.66}, "other_bonds_changed": {"made": {"Al–O(Y)": 1}}, "gap_at_Γ_eV": {"r²SCAN+rVV10": 4.66, "PBE0-D3(BJ)": 6.61}}, "products": {"distances_Å": {"M–X": 2.25, "M–Y": 2.07, "Y–H": 3.39, "X–H": 0.99}, "Bader_charges": {"M": 2.63, "X": -1.41, "Y": -1.31, "H": 0.64}, "Y's_neighbours_Å": "H 0.98, Hf 2.07, Hf 2.21", "other_bonds_changed": {"made": {"Hf–O": 1, "Hf–O(Y)": 1}, "parted": {"Hf–O": 1}}, "gap_at_Γ_eV": {"r²SCAN+rVV10": 4.66, "PBE0-D3(BJ)": 6.52}}, "atoms_about_M_at_the_top_Å": "Hf(M) 0.00 0.00 0.00; O 0.99 -1.28 -1.10; O(X) 1.43 1.18 0.83; O -1.55 1.40 0.32; O -0.33 -0.05 2.17; O(Y) 1.46 -1.30 1.22; O 0.26 1.69 -1.58; O -2.14 -1.02 0.60; O -1.45 -0.40 -1.93; H(H) 2.22 -0.69 1.10; H 1.66 -2.07 0.67; Hf 0.39 1.92 2.63; Al 2.97 1.56 0.02; Al 0.90 -1.29 3.21; O -0.21 3.46 1.29; O 1.60 0.46 3.51; O 2.30 3.20 -0.49; O 4.04 0.03 0.06; O 2.41 -2.46 3.10; O 4.15 2.08 1.31; O 3.66 -3.19 1.14; O 4.12 -0.26 2.85; Al 4.13 -2.04 2.44", "rates": {"25 °C": {"log10_prefactor_per_s": 13.1, "log10_rate_once_there_per_s": -5.4, "log10_rate_at_1_bar_per_s": -16.0, "its_range_over_the_methods": [-20.7, -16.0], "free_energy_of_reaction_eV": 0.61}, "400 °C": {"log10_prefactor_per_s": 13.2, "log10_rate_once_there_per_s": 5.1, "log10_rate_at_1_bar_per_s": -4.6, "its_range_over_the_methods": [-6.7, -4.6], "free_energy_of_reaction_eV": 1.27}, "900 °C": {"log10_prefactor_per_s": 13.4, "log10_rate_once_there_per_s": 8.7, "log10_rate_at_1_bar_per_s": -0.5, "its_range_over_the_methods": [-1.7, -0.5], "free_energy_of_reaction_eV": 2.12}}}}, {"cell": 1, "atoms_M_and_X": [40, 96], "chosen_for": "a low top", "outcome": "The path has one saddle. M and X stay bonded in the products.", "over_the_free_gas_and_the_bare_film_eV": {"before the top": {"r²SCAN+rVV10": -0.43, "r²SCAN": -0.17, "rev-vdW-DF2": -0.06, "PBE0-D3(BJ)": -0.45}, "top": {"r²SCAN+rVV10": -0.01, "r²SCAN": 0.24, "rev-vdW-DF2": 0.42, "PBE0-D3(BJ)": -0.05}, "products": {"r²SCAN+rVV10": -0.82, "r²SCAN": -0.55, "rev-vdW-DF2": -0.41, "PBE0-D3(BJ)": -0.8}}, "barrier_eV": {"r²SCAN+rVV10": 0.42, "r²SCAN": 0.41, "rev-vdW-DF2": 0.48, "PBE0-D3(BJ)": 0.4}, "r²SCAN+rVV10": {"zero-point_energies_to_add_eV": {"before the top": 0.12, "top": 0.0, "products": 0.12}, "top's_imaginary_wavenumber_with_the_rest_of_the_film_held_per_cm": 830, "bare_film": {"M's_neighbours_Å": "O 2.04, O 2.07, O 2.16, O 2.16, O 2.16, O 2.22, O 2.36", "X's_neighbours_Å": "Al 1.79, Al 1.81, Hf 2.07", "angles_at_X_from_M_degrees": [103, 104], "distances_Å": {"M–X": 2.07}, "Bader_charges": {"M": 2.62, "X": -1.53}, "gap_at_Γ_eV": {"r²SCAN+rVV10": 4.63, "PBE0-D3(BJ)": 6.57}}, "before the top": {"distances_Å": {"M–X": 1.89, "M–Y": 2.14, "Y–H": 1.0, "X–H": 2.45}, "Bader_charges": {"M": 2.59, "X": -1.38, "Y": -1.33, "H": 0.67}, "Y's_neighbours_Å": "H 0.99, H 1.00, Hf 2.14", "other_bonds_changed": {"made": {"Al–O": 3}, "parted": {"Al–O(X)": 1, "Al–O": 3, "Hf(M)–O": 2}}, "gap_at_Γ_eV": {"r²SCAN+rVV10": 4.74, "PBE0-D3(BJ)": 6.7}}, "top": {"distances_Å": {"M–X": 2.01, "M–Y": 2.12, "Y–H": 1.12, "X–H": 1.32}, "Bader_charges": {"M": 2.61, "X": -1.41, "Y": -1.34, "H": 0.64}, "other_bonds_changed": {"made": {"Al–O": 2}, "parted": {"Al–O": 6, "Al–O(X)": 1, "Hf(M)–O": 1}}, "gap_at_Γ_eV": {"r²SCAN+rVV10": 4.48, "PBE0-D3(BJ)": 6.42}}, "products": {"distances_Å": {"M–X": 2.1, "M–Y": 1.97, "Y–H": 2.86, "X–H": 0.99}, "Bader_charges": {"M": 2.63, "X": -1.44, "Y": -1.27, "H": 0.66}, "Y's_neighbours_Å": "H 0.97, Hf 1.97", "other_bonds_changed": {"made": {"Al–O": 1}, "parted": {"Al–O": 5, "Al–O(X)": 1}}, "gap_at_Γ_eV": {"r²SCAN+rVV10": 4.52, "PBE0-D3(BJ)": 6.46}}, "atoms_about_M_at_the_top_Å": "Hf(M) 0.00 0.00 0.00; O(X) -0.74 0.59 -1.78; O 1.69 0.97 0.53; O -1.20 -1.68 -0.37; O(Y) -1.45 1.54 0.13; O -0.54 0.16 2.09; O 1.19 -1.52 1.02; H(H) -1.51 1.28 -0.95; O 2.17 -0.78 -1.55; H -2.17 1.60 0.82; O 1.52 2.10 -2.04; Al -0.12 1.83 -2.87; O 0.51 3.45 0.73; O -3.19 1.18 1.94; O -2.71 -1.45 -2.59; O 0.73 0.55 -3.95; O -0.59 3.44 -2.09; Al -0.63 4.17 -0.50; O -2.34 4.14 -0.11; O -1.44 2.31 -4.03", "rates": {"25 °C": {"log10_prefactor_per_s": 14.7, "log10_rate_once_there_per_s": 7.5, "log10_rate_at_1_bar_per_s": 5.2, "its_range_over_the_methods": [-2.0, 5.9], "free_energy_of_reaction_eV": -0.26}, "400 °C": {"log10_prefactor_per_s": 13.7, "log10_rate_once_there_per_s": 10.6, "log10_rate_at_1_bar_per_s": 4.8, "its_range_over_the_methods": [1.6, 5.1], "free_energy_of_reaction_eV": 0.36}, "900 °C": {"log10_prefactor_per_s": 13.5, "log10_rate_once_there_per_s": 11.7, "log10_rate_at_1_bar_per_s": 4.9, "its_range_over_the_methods": [3.0, 5.0], "free_energy_of_reaction_eV": 1.14}}}, "doubts": ["Some of these results are doubtful; see the notes after them."], "notes_on_the_results": {"doubts": ["With the gas taken from the path's start, the film relaxes to a form 0.15 eV over its first, so energies over the bare film may be too high by as much, and the barrier off by as much."]}}, {"cell": 2, "atoms_M_and_X": [30, 100], "chosen_for": "being typical", "outcome": "Once put beside the bond, the molecule falls apart with no barrier. It was let go from a structure that the potential had relaxed with the molecule held together, which is no minimum, and which r²SCAN+rVV10 at 400 eV puts about 0.9 eV over the free gas. M and X stay bonded in the products.", "over_the_free_gas_and_the_bare_film_eV": {"products": {"r²SCAN+rVV10": -0.13, "r²SCAN": 0.15, "rev-vdW-DF2": 0.07, "PBE0-D3(BJ)": -0.01}}, "r²SCAN+rVV10": {"zero-point_energies_to_add_eV": {"products": 0.11}, "bare_film": {"M's_neighbours_Å": "O 2.08, O 2.09, O 2.11, O 2.11, O 2.16, O 2.17, O 2.24", "X's_neighbours_Å": "Al 1.86, Hf 2.08, Hf 2.09, Hf 2.25", "angles_at_X_from_M_degrees": [100, 100, 115], "distances_Å": {"M–X": 2.08}, "Bader_charges": {"M": 2.62, "X": -1.38}, "gap_at_Γ_eV": {"r²SCAN+rVV10": 4.72, "PBE0-D3(BJ)": 6.58}}, "products": {"distances_Å": {"M–X": 2.09, "M–Y": 2.5, "Y–H": 2.54, "X–H": 1.0}, "Bader_charges": {"M": 2.6, "X": -1.44, "Y": -1.32, "H": 0.65}, "Y's_neighbours_Å": "H 0.97, Hf 2.23, Hf 2.37, Hf 2.50", "other_bonds_changed": {"made": {"Al–O": 2, "Hf–O(Y)": 2, "Hf–O": 1}, "parted": {"Al–O": 1, "Hf(M)–O": 1, "Hf–O": 2, "Hf–O(X)": 2}}, "gap_at_Γ_eV": {"r²SCAN+rVV10": 4.65, "PBE0-D3(BJ)": 6.52}}, "atoms_about_M_in_the_products_Å": "Hf(M) 0.00 0.00 0.00; O -1.07 -0.24 1.68; O -0.65 0.12 -1.91; O 1.06 -1.70 -0.46; O(X) 1.70 0.42 1.15; O -0.50 2.12 -0.18; O -1.58 -1.54 -0.31; O(Y) 1.85 0.91 -1.42; H(H) 2.54 -0.02 0.83; Al -1.18 1.77 -1.82; H 2.63 0.46 -1.05; O 0.51 -2.10 2.21; Hf 2.16 -2.52 1.11; Al 2.29 1.63 2.33; O 0.97 0.92 3.54; Hf 2.29 3.02 -0.85; O 3.65 -1.12 0.88; Hf 2.08 -0.17 -3.51; O 2.98 2.67 0.96; O 3.37 -1.39 -2.35; O 2.74 -1.74 3.13; O 3.79 0.87 2.88; O 2.16 1.93 -3.90; O 4.05 2.34 -1.75; Al 4.32 -0.90 2.70", "rates": {"25 °C": {"free_energy_of_reaction_eV": 0.43}, "400 °C": {"free_energy_of_reaction_eV": 1.07}, "900 °C": {"free_energy_of_reaction_eV": 1.87}}}}, {"cell": 2, "atoms_M_and_X": [41, 82], "chosen_for": "a low top and low products", "outcome": "The intact molecule has a shallow minimum there, from which a scan found no hump of over 0.06 eV. In the settled film from which these energies count, M and X have parted with no gas.", "over_the_free_gas_and_the_bare_film_eV": {"before the top": {"r²SCAN+rVV10": -1.22, "r²SCAN": -0.91, "rev-vdW-DF2": -1.04, "PBE0-D3(BJ)": -1.04}, "products": {"r²SCAN+rVV10": -1.5, "r²SCAN": -1.2, "rev-vdW-DF2": -1.27, "PBE0-D3(BJ)": -1.35}}, "r²SCAN+rVV10": {"zero-point_energies_to_add_eV": {"before the top": 0.08, "products": 0.12}, "film_relaxed_lower_by_eV": 0.24, "bare_film": {"M's_neighbours_Å": "O 1.95, O 2.03, O 2.08, O 2.11, O 2.11, O 2.23", "X's_neighbours_Å": "Al 1.75, Hf 2.08, Hf 2.17", "angles_at_X_from_M_degrees": [64, 67, 134], "distances_Å": {"M–X": 3.89}, "Bader_charges": {"M": 2.59, "X": -1.45}, "gap_at_Γ_eV": {"r²SCAN+rVV10": 4.42, "PBE0-D3(BJ)": 6.34}}, "before the top": {"distances_Å": {"M–X": 3.75, "M–Y": 2.29, "Y–H": 1.03, "X–H": 1.55}, "Bader_charges": {"M": 2.63, "X": -1.47, "Y": -1.38, "H": 0.67}, "Y's_neighbours_Å": "H 0.99, H 1.03, Hf 2.29, Hf 2.48", "other_bonds_changed": {"made": {"Al–O(X)": 1, "Hf–O": 2, "Hf–O(Y)": 1, "Hf(M)–O": 1}, "parted": {"Al–O": 1, "Hf–O": 3}}, "gap_at_Γ_eV": {"r²SCAN+rVV10": 4.64, "PBE0-D3(BJ)": 6.53}}, "products": {"distances_Å": {"M–X": 3.82, "M–Y": 2.18, "Y–H": 1.6, "X–H": 1.0}, "Bader_charges": {"M": 2.64, "X": -1.45, "Y": -1.34, "H": 0.66}, "Y's_neighbours_Å": "H 0.98, Hf 2.18, Hf 2.28", "other_bonds_changed": {"made": {"Al–O(X)": 1, "Hf–O": 2, "Hf–O(Y)": 1, "Hf(M)–O": 1}, "parted": {"Al–O": 1, "Hf–O": 3}}, "gap_at_Γ_eV": {"r²SCAN+rVV10": 4.63, "PBE0-D3(BJ)": 6.52}}, "atoms_about_M_in_the_products_Å": "Hf(M) 0.00 0.00 0.00; O 1.72 0.18 1.01; O 0.51 -1.47 -1.40; O -1.52 0.68 1.32; O(Y) -1.08 0.73 -1.74; O 0.06 -1.45 1.66; O 0.15 2.20 -0.03; O -1.77 -1.45 -0.20; O 1.82 0.76 -1.58; H -1.94 0.29 -1.90; Hf 0.54 0.10 -3.21; H(H) -0.64 2.10 -2.44; Hf 1.71 2.85 -1.27; O(X) 0.17 2.47 -2.91; O -1.19 -1.21 -3.52; O -3.81 -0.09 -1.04; O -2.01 4.17 -0.76; O 2.19 0.80 -4.27; O -0.61 0.82 -4.80; O 0.54 4.65 -1.61; Al -0.08 4.22 -3.19; O 2.72 3.41 -3.07; O -1.74 4.59 -3.47", "rates": {"25 °C": {"free_energy_of_reaction_eV": -0.92}, "400 °C": {"free_energy_of_reaction_eV": -0.26}, "900 °C": {"free_energy_of_reaction_eV": 0.57}}}}], "run_times": ["r²SCAN+rVV10 relaxation of the film alone, in VASP, 3 runs (112 atoms): 220 to 332 s each on 16 vCPUs (AMD EPYC).", "a search for the reaction's paths with the learned potential PET-MAD and D3(BJ), 3 runs (115 atoms): 5,233 to 7,040 s each on 8 vCPUs (AMD EPYC).", "r²SCAN+rVV10 search for the saddle and its two sides, in VASP, with the learned potential PET-MAD choosing the steps, 5 runs (115 atoms): 358 to 2,454 s each on 16 vCPUs (AMD EPYC).", "r²SCAN+rVV10 relaxation of the products, in VASP, with the learned potential PET-MAD choosing the steps, 5 runs (115 atoms): 190 to 622 s each on 16 vCPUs (AMD EPYC, Intel Xeon).", "r²SCAN+rVV10 relaxation of the film once the gas is taken out, in VASP, with the learned potential PET-MAD choosing the steps, 5 runs (112 atoms): 315 to 1,051 s each on 16 vCPUs (AMD EPYC, Intel Xeon).", "single points in r²SCAN+rVV10, then rev-vdW-DF2, then r²SCAN, then PBE0-D3(BJ), in VASP, 14 runs (3 to 115 atoms): 158 to 2,883 s each on 16 vCPUs (AMD EPYC, Intel Xeon).", "r²SCAN+rVV10 vibrations of the reacting atoms, by finite differences, in VASP, 15 runs (112 to 115 atoms): 734 to 1,800 s each on 16 vCPUs (AMD EPYC, Intel Xeon).", "r²SCAN+rVV10 single points with no spin, opposed spins and as a triplet, in VASP, 7 runs (115 atoms): 840 to 1,950 s each on 16 vCPUs (AMD EPYC, Intel Xeon).", "r²SCAN+rVV10 relaxation and vibrations of the free gas, in VASP (3 atoms): 507 s on 16 vCPUs (Intel Xeon)."]}